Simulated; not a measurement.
{"formula": "Au2TiAl", "space_group": "Fm-3m", "property": "surface energy and work function", "of": {"face": "(1 1 1)", "termination": "half a plane of Al, with Au at 0.93 Å beneath it as cut"}, "method": {"name": "r²SCAN on a slab", "program": "dft"}, "notes": ["The cut leaves half of one plane on each side, and a face that ends in a whole plane can have very different values.", "The cut breaks 22.5 Au–Al (2.78 Å), 16.9 Au–Au (3.21 Å), 16.9 Ti–Al (3.21 Å) and 11.2 Au–Ti (2.78 Å) bonds per nm², for the two new faces together.", "The slab is bare and stoichiometric. A learned potential (PET-OMat) chose its cut and starting positions, from which r²SCAN relaxed it.", "The values leave out spin–orbit coupling."], "caution": "Some of these results are doubtful; see the notes after them.", "values": {"surface_energy_J_per_m2": null, "work_function_eV": null}, "structure": {"cell": {"a": 6.412}, "sites": [["Au", "8c", 0.25, 0.25, 0.25], ["Ti", "4a", 0, 0, 0], ["Al", "4b", 0.5, 0.5, 0.5]], "relaxed_in": "r²SCAN", "starting_structure": "a calculated one from the Materials Project", "slab": {"atoms": 32, "thickness_A": 14.8, "surface_cell": {"a": 4.53, "b": 7.85, "gamma": 90.0}}}, "ground_state": {"method": "r²SCAN", "program": "dft", "energy_above_hull_meV_per_atom": 41, "magnetic_order": "none"}, "notes_on_the_results": {"notes": ["More than 3.5 Å below the face, neighbouring atoms move 0.5 Å against each other as the slab relaxes, so it may no longer be a piece of this crystal. So its figures are unreliable, and none is given as a value."], "on_the_method": {"known_error": "None applies, since it gives no value."}}, "run_times": {"this_property": ["The learned potential PET-OMat, first guess at the structure, which DFT may not use (4 atoms): 7 s on 4 vCPUs (Intel Xeon).", "The learned potential PET-OMat, screening and relaxations of candidate slabs, 3 runs (at most 112 atoms): from 24 s (1 face) to 2.3 min (8 faces) on 16 vCPUs, summing to 3.5 min.", "r²SCAN relaxation in a fixed cell, 3 runs (cell with vacuum): from 21 s (20 atoms, 64 k-points, 4 steps) to 39 s (28 atoms, 48 k-points, 5 steps) on 16 vCPUs (AMD EPYC), summing to 87 s.", "r²SCAN single point, 3 runs (cell with vacuum): from 21 s (20 atoms, 144 k-points) to 31 s (28 atoms, 108 k-points) on 16 vCPUs (AMD EPYC), summing to 78 s.", "r²SCAN single point (4 atoms, 3,024 k-points): 30 s on 4 vCPUs (AMD EPYC).", "r²SCAN single point, 5 runs: from 15 s (4 atoms, 2,592 k-points) to 94 s (32 atoms, 84 k-points, cell with vacuum) on 4 vCPUs, summing to 4.0 min.", "r²SCAN relaxation in a fixed cell (16 atoms, 64 k-points, cell with vacuum, 6 steps): 54 s on 4 vCPUs (Intel Xeon 6975P-C).", "r²SCAN relaxation in a fixed cell (32 atoms, 40 k-points, cell with vacuum, 5 steps): 5 s on one H100 GPU.", "Together these used 2.0 vCPU-hours and 5 s of an H100.", "These runs were for 5 cuts of its faces together."]}}